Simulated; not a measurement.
{"series": "Wet etching by water, with 3 further water molecules: Si(OH)–CH₂SiH₃, with OH or CH₂SiH₃ on the centre", "what_changes": "the number of CH₂SiH₃ groups on the centre", "about": "These values are gathered from the members' own records, and the series may have further members that aren't given here. A pair of members is compared in the methods that have both. The methods disagree on it if two put it in opposite orders, each by more than any stated margin, and it's otherwise too close to tell if one is within that margin. Signs are counted likewise. A percentage is null where the mean size is within the margin. Agreement between methods doesn't show that they're right.", "quantities": [{"quantity": "the free-energy barrier at 25 °C, in kJ/mol, as the largest rise from the separate reactants, their complex or an intermediate", "methods_and_checks": ["Each cluster is a free molecule, whose name gives the bond that breaks after a dash, or as atoms 1 and 2 of its SMILES, and one step's rate isn't a film's etch rate. The functionals' values are def2-TZVPD single points by PySCF 2.15.1, in SMD water unless another continuum is named, on B3LYP-D4's structures, which a learned potential proposed, and with B3LYP-D4's vibrations. Any CCSD(T) is Psi4 1.11's DLPNO, with MP2's correction to the basis limit and ωB97M-V's solvation. The separate reactants are the cluster alone, and the etchant with its waters, each at 1 mol/L but for water, which is pure. Every method's barrier is along the path whose top is the lowest found by ωB97M-V, though it may start from a minimum beside that path, and every method's highest free energy is on that same path, which needn't be the lowest by the other methods. These calculations missed their check against measurements. ωB97M-V's barriers are 13 kJ/mol (17%) off on average for molecules in water, and order 49 of 53 clearly different pairs rightly, but its differences are about as far off as the measured ones are large. Against films' etch rates it's 27 kJ/mol (30%) off for Si, Ge and their compounds, and 44 (54%) too low for metals' oxides. It orders only 24 of 35 clear pairs of films rightly, and wrongly makes nitride faster than silica in dilute HF, and Ge slower than Si in H₂O₂."], "members": [{"member": "Si(OH)₃–CH₂SiH₃", "note": "Associative.", "ωB97M-V": 183.2, "PBE0-D3(BJ)": 175.5, "r²SCAN-D4": 166.6, "LC-ωPBE-D3(BJ)": 193.3, "CCSD(T)": 194.1, "ωB97M-V in C-PCM": 191.3}, {"member": "Si(CH₂SiH₃)(OH)₂–CH₂SiH₃", "note": "Direct.", "ωB97M-V": 189.2, "PBE0-D3(BJ)": 181.7, "r²SCAN-D4": 172.7, "LC-ωPBE-D3(BJ)": 199.6, "CCSD(T)": 199.4, "ωB97M-V in C-PCM": 193.8}, {"member": "Si(CH₂SiH₃)₂(OH)–CH₂SiH₃", "note": "Direct.", "ωB97M-V": 183.3, "PBE0-D3(BJ)": 178.7, "r²SCAN-D4": 170.9, "LC-ωPBE-D3(BJ)": 192.1, "ωB97M-V in C-PCM": 187.0}], "agreement": {"margin": 4.0, "all methods": {"on_each_member's_sign": {"agree": 3, "disagree": 0}, "on_each_pair's_order": {"agree": 0, "disagree": 1, "too_close_to_tell": 2}}, "PBE0-D3(BJ) against ωB97M-V": {"on_each_member's_sign": {"agree": 3, "disagree": 0}, "on_each_pair's_order": {"agree": 1, "disagree": 0, "too_close_to_tell": 2}, "mean_difference": -6.6, "mean_absolute_difference_as_percent_of_the_mean_size": 3.6, "mean_absolute_difference_in_changes_between_members_as_percent_of_their_mean_size": null}, "r²SCAN-D4 against ωB97M-V": {"on_each_member's_sign": {"agree": 3, "disagree": 0}, "on_each_pair's_order": {"agree": 1, "disagree": 0, "too_close_to_tell": 2}, "mean_difference": -15.2, "mean_absolute_difference_as_percent_of_the_mean_size": 8.2, "mean_absolute_difference_in_changes_between_members_as_percent_of_their_mean_size": null}, "LC-ωPBE-D3(BJ) against ωB97M-V": {"on_each_member's_sign": {"agree": 3, "disagree": 0}, "on_each_pair's_order": {"agree": 2, "disagree": 0, "too_close_to_tell": 1}, "mean_difference": 9.77, "mean_absolute_difference_as_percent_of_the_mean_size": 5.3, "mean_absolute_difference_in_changes_between_members_as_percent_of_their_mean_size": null}, "ωB97M-V in C-PCM against ωB97M-V": {"on_each_member's_sign": {"agree": 3, "disagree": 0}, "on_each_pair's_order": {"agree": 1, "disagree": 0, "too_close_to_tell": 2}, "mean_difference": 5.47, "mean_absolute_difference_as_percent_of_the_mean_size": 3.0, "mean_absolute_difference_in_changes_between_members_as_percent_of_their_mean_size": null}, "CCSD(T) against ωB97M-V": {"on_each_member's_sign": {"agree": 2, "disagree": 0}, "on_each_pair's_order": {"agree": 1, "disagree": 0}, "mean_difference": 10.6, "mean_absolute_difference_as_percent_of_the_mean_size": 5.7, "mean_absolute_difference_in_changes_between_members_as_percent_of_their_mean_size": 11.7}}}, {"quantity": "the path's highest free energy above the separate reactants at 25 °C, in kJ/mol", "methods_and_checks": ["Each cluster is a free molecule, whose name gives the bond that breaks after a dash, or as atoms 1 and 2 of its SMILES, and one step's rate isn't a film's etch rate. The functionals' values are def2-TZVPD single points by PySCF 2.15.1, in SMD water unless another continuum is named, on B3LYP-D4's structures, which a learned potential proposed, and with B3LYP-D4's vibrations. Any CCSD(T) is Psi4 1.11's DLPNO, with MP2's correction to the basis limit and ωB97M-V's solvation. The separate reactants are the cluster alone, and the etchant with its waters, each at 1 mol/L but for water, which is pure. Every method's barrier is along the path whose top is the lowest found by ωB97M-V, though it may start from a minimum beside that path, and every method's highest free energy is on that same path, which needn't be the lowest by the other methods. These calculations missed their check against measurements. ωB97M-V's barriers are 13 kJ/mol (17%) off on average for molecules in water, and order 49 of 53 clearly different pairs rightly, but its differences are about as far off as the measured ones are large. Against films' etch rates it's 27 kJ/mol (30%) off for Si, Ge and their compounds, and 44 (54%) too low for metals' oxides. It orders only 24 of 35 clear pairs of films rightly, and wrongly makes nitride faster than silica in dilute HF, and Ge slower than Si in H₂O₂."], "members": [{"member": "Si(OH)₃–CH₂SiH₃", "ωB97M-V": 183.2, "PBE0-D3(BJ)": 175.5, "r²SCAN-D4": 166.6, "LC-ωPBE-D3(BJ)": 193.3, "CCSD(T)": 194.1, "ωB97M-V in C-PCM": 191.3}, {"member": "Si(CH₂SiH₃)(OH)₂–CH₂SiH₃", "ωB97M-V": 189.2, "PBE0-D3(BJ)": 181.7, "r²SCAN-D4": 172.7, "LC-ωPBE-D3(BJ)": 199.6, "CCSD(T)": 199.4, "ωB97M-V in C-PCM": 193.8}, {"member": "Si(CH₂SiH₃)₂(OH)–CH₂SiH₃", "ωB97M-V": 183.3, "PBE0-D3(BJ)": 178.7, "r²SCAN-D4": 170.9, "LC-ωPBE-D3(BJ)": 192.1, "ωB97M-V in C-PCM": 187.0}], "agreement": {"margin": 4.0, "all methods": {"on_each_member's_sign": {"agree": 3, "disagree": 0}, "on_each_pair's_order": {"agree": 0, "disagree": 1, "too_close_to_tell": 2}}, "PBE0-D3(BJ) against ωB97M-V": {"on_each_member's_sign": {"agree": 3, "disagree": 0}, "on_each_pair's_order": {"agree": 1, "disagree": 0, "too_close_to_tell": 2}, "mean_difference": -6.6, "mean_absolute_difference_as_percent_of_the_mean_size": 3.6, "mean_absolute_difference_in_changes_between_members_as_percent_of_their_mean_size": null}, "r²SCAN-D4 against ωB97M-V": {"on_each_member's_sign": {"agree": 3, "disagree": 0}, "on_each_pair's_order": {"agree": 1, "disagree": 0, "too_close_to_tell": 2}, "mean_difference": -15.2, "mean_absolute_difference_as_percent_of_the_mean_size": 8.2, "mean_absolute_difference_in_changes_between_members_as_percent_of_their_mean_size": null}, "LC-ωPBE-D3(BJ) against ωB97M-V": {"on_each_member's_sign": {"agree": 3, "disagree": 0}, "on_each_pair's_order": {"agree": 2, "disagree": 0, "too_close_to_tell": 1}, "mean_difference": 9.77, "mean_absolute_difference_as_percent_of_the_mean_size": 5.3, "mean_absolute_difference_in_changes_between_members_as_percent_of_their_mean_size": null}, "ωB97M-V in C-PCM against ωB97M-V": {"on_each_member's_sign": {"agree": 3, "disagree": 0}, "on_each_pair's_order": {"agree": 1, "disagree": 0, "too_close_to_tell": 2}, "mean_difference": 5.47, "mean_absolute_difference_as_percent_of_the_mean_size": 3.0, "mean_absolute_difference_in_changes_between_members_as_percent_of_their_mean_size": null}, "CCSD(T) against ωB97M-V": {"on_each_member's_sign": {"agree": 2, "disagree": 0}, "on_each_pair's_order": {"agree": 1, "disagree": 0}, "mean_difference": 10.6, "mean_absolute_difference_as_percent_of_the_mean_size": 5.7, "mean_absolute_difference_in_changes_between_members_as_percent_of_their_mean_size": 11.7}}}, {"quantity": "the free energy of the whole reaction with the neutral reagent, between separate molecules with no explicit water at 25 °C, in kJ/mol", "methods_and_checks": ["Each cluster is a free molecule, whose name gives the bond that breaks after a dash, or as atoms 1 and 2 of its SMILES, and one step's rate isn't a film's etch rate. The functionals' values are def2-TZVPD single points by PySCF 2.15.1, in SMD water unless another continuum is named, on B3LYP-D4's structures, which a learned potential proposed, and with B3LYP-D4's vibrations. Any CCSD(T) is Psi4 1.11's DLPNO, with MP2's correction to the basis limit and ωB97M-V's solvation. The separate reactants are the cluster alone, and the etchant with its waters, each at 1 mol/L but for water, which is pure.", "Against eight measured equilibria, ωB97M-V's net reactions are 28 kJ/mol (109%) too favourable for the four in which HF replaces a borate's OH, and 6 (47%) off on average for the rest."], "members": [{"member": "Si(OH)₃–CH₂SiH₃", "ωB97M-V": -95.7, "PBE0-D3(BJ)": -90.2, "r²SCAN-D4": -100.4, "LC-ωPBE-D3(BJ)": -89.5, "CCSD(T)": -96.1, "ωB97M-V in C-PCM": -101.7}, {"member": "Si(CH₂SiH₃)(OH)₂–CH₂SiH₃", "ωB97M-V": -98.0, "PBE0-D3(BJ)": -90.9, "r²SCAN-D4": -101.5, "LC-ωPBE-D3(BJ)": -90.5, "CCSD(T)": -97.0, "ωB97M-V in C-PCM": -104.5}, {"member": "Si(CH₂SiH₃)₂(OH)–CH₂SiH₃", "ωB97M-V": -98.0, "PBE0-D3(BJ)": -89.2, "r²SCAN-D4": -102.1, "LC-ωPBE-D3(BJ)": -88.0, "CCSD(T)": -96.6, "ωB97M-V in C-PCM": -104.8}], "agreement": {"margin": 4.0, "all methods": {"on_each_member's_sign": {"agree": 3, "disagree": 0}, "on_each_pair's_order": {"agree": 0, "disagree": 0, "too_close_to_tell": 3}}, "PBE0-D3(BJ) against ωB97M-V": {"on_each_member's_sign": {"agree": 3, "disagree": 0}, "on_each_pair's_order": {"agree": 0, "disagree": 0, "too_close_to_tell": 3}, "mean_difference": 7.13, "mean_absolute_difference_as_percent_of_the_mean_size": 7.3, "mean_absolute_difference_in_changes_between_members_as_percent_of_their_mean_size": null}, "r²SCAN-D4 against ωB97M-V": {"on_each_member's_sign": {"agree": 3, "disagree": 0}, "on_each_pair's_order": {"agree": 0, "disagree": 0, "too_close_to_tell": 3}, "mean_difference": -4.1, "mean_absolute_difference_as_percent_of_the_mean_size": 4.2, "mean_absolute_difference_in_changes_between_members_as_percent_of_their_mean_size": null}, "LC-ωPBE-D3(BJ) against ωB97M-V": {"on_each_member's_sign": {"agree": 3, "disagree": 0}, "on_each_pair's_order": {"agree": 0, "disagree": 0, "too_close_to_tell": 3}, "mean_difference": 7.9, "mean_absolute_difference_as_percent_of_the_mean_size": 8.1, "mean_absolute_difference_in_changes_between_members_as_percent_of_their_mean_size": null}, "CCSD(T) against ωB97M-V": {"on_each_member's_sign": {"agree": 3, "disagree": 0}, "on_each_pair's_order": {"agree": 0, "disagree": 0, "too_close_to_tell": 3}, "mean_difference": 0.667, "mean_absolute_difference_as_percent_of_the_mean_size": 1.0, "mean_absolute_difference_in_changes_between_members_as_percent_of_their_mean_size": null}, "ωB97M-V in C-PCM against ωB97M-V": {"on_each_member's_sign": {"agree": 3, "disagree": 0}, "on_each_pair's_order": {"agree": 0, "disagree": 0, "too_close_to_tell": 3}, "mean_difference": -6.43, "mean_absolute_difference_as_percent_of_the_mean_size": 6.6, "mean_absolute_difference_in_changes_between_members_as_percent_of_their_mean_size": null}}}]}